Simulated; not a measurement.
{"formula": "Mn3Fe13", "space_group": "Amm2", "property": "a calculation that gave no result", "of": {"calculation": "magnetocrystalline anisotropy", "settings": {"functional": "r2SCAN", "self-consistent": false}}, "method": {"name": "magnetocrystalline anisotropy, for the crystal as relaxed in r²SCAN", "program": "dft"}, "notes": ["The remaining notes are on the crystal's structure and ground state.", "r²SCAN puts the magnetic metals Cr, Fe and Co too low in energy beside many of their compounds, so one that has been made can seem unstable, most of all where that element is among its competing phases.", "r²SCAN can give a metal moments that are too large, or that the real one lacks, and can choose the wrong order."], "caution": "The crystal's structure or ground state is in some doubt; see the notes after the results.", "structure": {"cell": {"a": 8.085, "b": 8.264, "c": 5.785}, "sites": [["Mn", "2a", 0, 0, 0], ["Mn", "4c", 0.2495, 0, 0.2528], ["Fe", "2a", 0, 0, 0.5118], ["Fe", "2b", 0.5, 0, -0.0139], ["Fe", "2b", 0.5, 0, 0.5055], ["Fe", "4c", 0.2533, 0, 0.7406], ["Fe", "4d", 0, 0.2479, 0.2558], ["Fe", "4e", 0.5, 0.2554, 0.7471], ["Fe", "8f", 0.2494, 0.2489, -0.0017]], "relaxed_in": "r²SCAN", "starting_structure": "a calculated one from the Alexandria database"}, "ground_state": {"method": "r²SCAN", "program": "dft", "energy_above_hull_meV_per_atom": 76, "magnetic_order": "ferrimagnetic"}, "notes_on_the_results": {"notes": ["The anisotropy is not settled, since the spins' response to spin–orbit coupling comes out unstable. An unstable response may be the method's fault, or the calculated collinear order may be no minimum.", "The remaining notes are on the crystal's structure and ground state.", "The crystal's relaxation moved far from the starting structure."]}, "run_times": {"this_calculation": ["r²SCAN single point with force-theorem magnetic anisotropy, stopped by an error, 3 runs (16 atoms, 256 k-points, spin-polarised): 2.2 to 6.0 min each on 16 vCPUs (AMD EPYC), summing to 13 min."]}}